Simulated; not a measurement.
{"formula": "NdHO", "space_group": "P4/nmm", "property": "effective masses", "method": {"name": "r²SCAN without spin–orbit coupling or phonons, as the bare bands' conductivity masses, averaged over each edge's carriers at 300 K", "program": "Our DFT code and BoltzTraP2 26.3.1", "known_error": "We have no test with 4f electrons in the core, and in our tests against HSE06 with spin–orbit coupling, r²SCAN's mean masses were 8% off for the electrons of 12 semiconductors and 13% off for the holes of nine, which were mostly too light."}, "notes": ["A carrier's mass is the harmonic mean over directions.", "The distance to the next band is the least at one k-point, among the states within 0.1 eV of the edge.", "Real 4f levels, which are left out, can lie within the gap, and then take the place of a band edge.", "The remaining notes are on the crystal's structure and ground state.", "A real form can lie above another if it is made at high pressure or temperature. DFT can also misrank two forms, as r²SCAN puts rutile above anatase, and hcp Co above bcc.", "Nd is calculated as trivalent, with its 4f electrons held in the core, so their moment and levels are left out. Its PAW file is pslibrary's, regenerated with an added f projector that was set by agreement with VASP.", "The gap in r²SCAN is usually too narrow, but the 4f levels that are left out, above all Pr's and Tb's, can really lie inside a wide gap, and make the real one narrower still."], "caution": "The crystal's structure or ground state is in some doubt; see the notes after the results.", "structure": {"origin_choice": 2, "cell": {"a": 7.894, "c": 5.575}, "sites": [["Nd", "2a", 0.75, 0.25, 0], ["Nd", "2c", 0.25, 0.25, 0.0538], ["Nd", "4e", 0, 0, 0.5], ["O", "8i", 0.25, 0.5147, 0.2561], ["H", "8i", 0.25, 0.0206, 0.7529]], "relaxed_in": "r²SCAN", "starting_structure": "a calculated one from the Materials Project"}, "values": {"electron_mass_mₑ": 0.53, "electron_masses_by_direction_mₑ": {"in the ab plane": 0.5, "along c": 0.61}, "electron_density_of_states_mass_mₑ": 0.52, "effective_density_of_conduction_states_at_300_K_per_cm3": 9.4e+18, "conduction_bottom_at": "Γ", "distance_to_the_next_conduction_band_eV": 0.38, "hole_mass_mₑ": 0.66, "hole_masses_by_direction_mₑ": {"in the ab plane": 0.82, "along c": 0.48}, "hole_density_of_states_mass_mₑ": 0.65, "effective_density_of_valence_states_at_300_K_per_cm3": 1.3e+19, "valence_top_at": "Z", "distance_to_the_next_valence_band_eV": 0.58}, "ground_state": {"method": "r²SCAN", "program": "our DFT code", "energy_above_hull_meV_per_atom": 25, "magnetic_order_without_4f_moments": "none"}, "notes_on_the_results": {"notes": ["The remaining notes are on the crystal's structure and ground state.", "The crystal lies 25 meV per atom above another structure of this formula, one from our own calculations in space group P-62m."]}, "run_times": {"this_property": ["Our DFT code, r²SCAN single point with band energies, 5 runs (24 atoms, 24 k-points): from 7 s (bands at 26 k-points) to 17 s (bands at 320 k-points) on 16 vCPUs (AMD EPYC), summing to 59 s.", "Our DFT code, r²SCAN single point with band energies (24 atoms, 24 k-points, bands at 3 k-points): 13 s on 4 vCPUs (AMD EPYC).", "BoltzTraP2, band interpolation and Boltzmann transport (24 atoms, 4 bands, 177 irreducible k-points): 6 s on 4 vCPUs (AMD EPYC).", "Together these used 17 vCPU-minutes."]}}